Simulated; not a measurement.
{"formula": "La2Pd3Ga4Sn", "space_group": "P-4m2", "property": "relaxed structure and formation energy", "method": {"name": "r²SCAN", "program": "dft", "known_error": "On alloys and other crystals with few anions or none in our tests, it missed measured formation enthalpies by 0.05 eV per atom and volumes by 1.5% on average. Its competing phases and elements may have used any of our builds. Put on one zero, their energies agreed within 0.13 meV per atom in nine of ten, but about one magnetic run in fifty ended in another state."}, "notes": ["A learned potential took the relaxation's first steps, and DFT finished it. No distortion of lower symmetry was looked for, except any that an order of spins or orbitals brings, so the crystal may be unstable against one.", "The values with spin–orbit coupling rest on a further run, with no atom moved. All the others leave it out.", "The hull is built from a list of measured and predicted phases of these elements, in the same method. Most of those were relaxed by a learned potential and then loosely by DFT, which in a few left the potential's cell as it was.", "In our tests the cohesive energies of 22 transition metals missed by 0.4 eV per atom on average, and a compound carries its elements' errors in proportion.", "The states at the Fermi level are averaged over about 0.1 eV.", "A label such as Pd1 counts that element's sites, in the structure's order.", "Our list of phases has no other structure of this formula, so none was compared.", "r²SCAN puts grey tin, the reference for Sn, about 0.1 eV per atom too far below white tin, the metal (against the real difference in Mehl et al., arXiv:2010.07168). So a metal's formation energy can be about 0.1 eV too high for each Sn atom, as our fit to measured intermetallics also finds, with a wide scatter. That changes its energy above the hull only where elemental Sn is a competing phase."], "structure": {"cell": {"a": 4.354, "c": 10.78}, "sites": [["La", "2g", 0, 0.5, 0.2634], ["Pd", "1a", 0, 0, 0], ["Pd", "2g", 0, 0.5, 0.6218], ["Ga", "1c", 0.5, 0.5, 0.5], ["Ga", "1d", 0, 0, 0.5], ["Ga", "2g", 0, 0.5, 0.8504], ["Sn", "1b", 0.5, 0.5, 0]], "relaxed_in": "r²SCAN", "before_relaxation": {"source": "a calculated one from the Alexandria database", "space_group": "P-4m2", "cell": {"a": 4.395, "c": 10.784}, "sites": [["La", "2g", 0, 0.5, 0.2624], ["Pd", "1a", 0, 0, 0], ["Pd", "2g", 0, 0.5, 0.6212], ["Ga", "1c", 0.5, 0.5, 0.5], ["Ga", "1d", 0, 0, 0.5], ["Ga", "2g", 0, 0.5, 0.8498], ["Sn", "1b", 0.5, 0.5, 0]]}}, "values": {"formation_energy_eV_per_atom": -0.81, "energy_above_hull_meV_per_atom": 37, "cohesive_energy_eV_per_atom": 4.29, "band_gap_eV": 0.0, "states_at_fermi_level_per_eV_per_atom": 0.52, "unenhanced_sommerfeld_coefficient_mJ_per_K2_per_mol_of_atoms": 1.24, "density_g_per_cm3": 8.08, "volume_Å3_per_atom": 20.44, "magnetic_order": "none", "formation_energy_with_spin_orbit_eV_per_atom": -0.809, "band_gap_with_spin_orbit_eV": 0.0, "states_at_fermi_level_with_spin_orbit_per_eV_per_atom": 0.52, "dimensions_of_bonding": 3, "is_polar": false, "nearest_neighbours_Å": {"Pd–Ga": 2.46, "Ga–Sn": 2.71, "La–Ga": 3.31}, "neighbours": {"La": "8 Ga (4 at 3.31 and 4 at 3.35 Å), 6 Pd (4 at 3.32 and 2 at 3.58 Å) and 2 Sn at 3.58 Å", "Pd1": "4 Ga at 2.71 Å, 4 Sn at 3.08 Å and 4 La at 3.58 Å [distorted cuboctahedron]", "Pd2": "5 Ga (1 at 2.46 and 4 at 2.54 Å) and 4 La at 3.32 Å", "Ga1 and Ga2": "4 Pd at 2.54 Å, 4 Ga at 3.08 Å and 4 La at 3.35 Å", "Ga3": "3 Pd (1 at 2.46 and 2 at 2.71 Å), 2 Sn at 2.71 Å and 4 La at 3.31 Å", "Sn": "4 Ga at 2.71 Å, 4 Pd at 3.08 Å and 4 La at 3.58 Å [distorted cuboctahedron]"}, "lowest_mixture_of_other_formulas": [{"formula": "La2Pd3Ga5", "space_group": "Ibam", "share_of_atoms": 0.667, "formation_energy_eV_per_atom": -0.854, "structure_is_from": "Alexandria"}, {"formula": "La3Pd4Sn6", "space_group": "Pnma", "share_of_atoms": 0.217, "formation_energy_eV_per_atom": -0.867, "structure_is_from": "the Materials Project"}, {"formula": "LaPdGa3", "space_group": "Cmcm", "share_of_atoms": 0.083, "formation_energy_eV_per_atom": -0.816, "structure_is_by_analogy": true}, {"formula": "PdGa", "space_group": "P2_13", "share_of_atoms": 0.033, "formation_energy_eV_per_atom": -0.656, "structure_is_from": "the Materials Project"}], "energy_above_that_mixture_meV_per_atom": 37}, "notes_on_the_results": {"notes": ["The formation energy is relative to double hcp La, fcc Pd (ferromagnetic in r²SCAN, unlike the real metal; the moments lower that metal by about 10 meV per Pd atom), α-Ga and grey Sn.", "No lower state came from starting with parallel or opposed spins."]}, "run_times": {"relaxation_and_ground_state": ["The learned potential PET-MAD, first guess at the structure, which DFT may not use (10 atoms): 10 s on 4 vCPUs (Intel Xeon).", "r²SCAN single point, 8 runs (10 atoms): from 14 s (196 k-points, light settings) to 49 s (192 k-points, spin-polarised, light settings) on 4 vCPUs (AMD EPYC), summing to 3.5 min.", "r²SCAN single point, 4 runs (20 atoms, spin-polarised, light settings): from 19 s (98 k-points) to 30 s (96 k-points) on 16 vCPUs (AMD EPYC), summing to 95 s.", "r²SCAN relaxation (10 atoms, 196 k-points, 5 steps): 13 s on 16 vCPUs (AMD EPYC).", "r²SCAN single point with band energies (10 atoms, 256 k-points, bands at 121 k-points): 16 s on 16 vCPUs (AMD EPYC).", "r²SCAN single point with density of states (10 atoms, 147 k-points, 1,176-point k-mesh for the density of states): 14 s on 16 vCPUs (AMD EPYC).", "r²SCAN+SOC single point with density of states (10 atoms, 147 k-points, 1,176-point k-mesh for the density of states): 45 s on 16 vCPUs (AMD EPYC).", "Together these used 64 vCPU-minutes."]}}